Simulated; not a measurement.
{"formula": "PtN2S2", "space_group": "C2/m", "property": "spin–orbit splittings at the band edges", "method": {"name": "r²SCAN with spin–orbit coupling", "program": "dft", "known_error": "In our tests on 11 semiconductors with no atom heavier than tellurium, r²SCAN's split-off energies were typically 5% under the measured ones (in Carrier and Wei, arXiv:cond-mat/0403409), while its gaps are usually too narrow, and its spin splittings have had only one test against measurement (Sakano et al., arXiv:1205.3005)."}, "notes": ["The bands, and so the gap, were made self-consistent with spin–orbit coupling, with no atom moved.", "The crystal has an inversion, which with time reversal keeps every level twofold, so no band's spins are split.", "Coordinates of k are in the reciprocal axes of the conventional cell.", "The remaining notes are on the crystal's structure and ground state.", "The gap in r²SCAN+rVV10 is typically 20 to 30% too narrow, by our tests."], "values": {"r²SCAN_gap_without_the_coupling_eV": 2.01, "r²SCAN_gap_with_the_coupling_eV": 1.95, "valence_top_at": "near k = (0.26, 0.1, 0.06)", "conduction_bottom_at": "near k = (0, 0.49, 0.5)", "valence_spin_splitting_meV": 0, "valence_spin_splitting_coefficient_α_eV_Å": 0, "conduction_spin_splitting_meV": 0, "conduction_spin_splitting_coefficient_α_eV_Å": 0}, "structure": {"cell": {"a": 6.117, "b": 3.528, "c": 9.237, "beta": 95.18}, "sites": [["Pt", "2a", 0, 0, 0], ["N", "4i", 0.0416, 0, 0.45], ["S", "4i", 0.3149, 0, 0.8651]], "relaxed_in": "r²SCAN+rVV10", "starting_structure": "a calculated one from the Alexandria database"}, "ground_state": {"method": "r²SCAN+rVV10", "program": "dft", "energy_above_hull_meV_per_atom": 20, "magnetic_order": "none"}, "notes_on_the_results": {"notes": ["Without the coupling, neither edge is a threefold level that lies clear of the other bands, so no split-off energy is given."]}, "run_times": {"this_property": ["r²SCAN single point, 2 runs (5 atoms): 5 s (98 k-points) and 11 s (384 k-points) on 4 vCPUs (AMD EPYC).", "r²SCAN single point with band energies, 3 runs (5 atoms, 98 k-points): from 5 s (bands at 15 k-points) to 8 s (bands at 165 k-points) on 4 vCPUs (AMD EPYC), summing to 19 s.", "r²SCAN+SOC single point with band energies (5 atoms, 98 k-points, with a search for the band edges over many further k-points): 8 s on 16 vCPUs (AMD EPYC).", "Together these used 4.5 vCPU-minutes."]}}